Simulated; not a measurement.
{"formula": "Ca4ZnGa2", "space_group": "R-3m", "property": "magnetic ground state among collinear orders", "method": {"name": "r²SCAN", "program": "dft", "known_error": "On metals with no moment on V to Ni or in an f shell in our tests, it told rightly whether a magnet has a net moment or is an antiferromagnet in 4 of 7, gave moments to 7 of 18 that have no magnetic order, and made weak magnets' moments several times too large. Its competing phases and elements may have used any of our builds. Put on one zero, their energies agreed within 0.13 meV per atom in nine of ten, but about one magnetic run in fifty ended in another state."}, "notes": ["The moments are spins alone, and a site's is that within a sphere whose radius is about 0.4 of its atom's shortest bond.", "A label such as Ca1 counts that element's sites, in the structure's order."], "caution": "Some of these results are doubtful; see the notes after them.", "values": {"magnetic_order": "ferromagnetic", "kind_of_order_is_decided_in_this_method": false, "net_moment_μB_per_formula_unit": 0.58, "magnetisation_T": 0.035, "site_moments_μB": {"Ca1": 0.03, "Zn": -0.04, "Ga": 0.13}, "spin_polarisation_at_fermi_level_percent": -43, "list_of_orders": [{"order": "parallel spins", "energy_meV_per_magnetic_atom": 0}, {"order": "no moments", "energy_meV_per_magnetic_atom": 8.0}]}, "structure": {"cell": {"a": 5.15, "c": 25.392}, "sites": [["Ca", "6c", 0, 0, 0.1249], ["Ca", "6c", 0, 0, 0.3751], ["Zn", "3a", 0, 0, 0], ["Ga", "6c", 0, 0, 0.2518]], "relaxed_in": "r²SCAN", "starting_structure": "a calculated one from the Alexandria database"}, "ground_state": {"method": "r²SCAN", "program": "dft", "energy_above_hull_meV_per_atom": 70}, "notes_on_the_results": {"notes": ["By their coarse meshes of k-points, the list's energies can be several meV off.", "The polarisation is averaged over about 0.1 eV, and is negative since it favours the minority spin.", "The magnetic order is undecided, since a rougher run with opposed spins, which are slight within the atomic spheres, ended near or below parallel spins and wasn't followed up. The values are for the lowest of the other states. DFT often gives a metal weak moments that the real one lacks, so this one's may not be real.", "No state is clearly lower than this one, of those found from nine collinear starts. The list's distances and energies, per Ga, are from rougher runs with fewer k-points, on the structure relaxed from parallel spins. With the full k-points, and relaxed only where that promised a gain, the best other state lies 4.7 meV per Ga higher. One rougher run, whose opposed spins are slight within the atomic spheres, ended 2.1 meV per Ga above parallel spins, and isn't counted among the other states. So parallel spins may lead by less or not at all."]}}